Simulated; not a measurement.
{"formula": "Tl2InVCl6", "space_group": "P-1", "property": "orbital make-up of the electronic states", "method": {"name": "r²SCAN+U+rVV10 (U = 1 eV on V), with Löwdin's projections of the states", "program": "our DFT code", "known_error": "In our tests on eleven compounds of Cr to Ni, VASP's U, which acts on other orbitals than our DFT code's, gave the d states 1 to 9 points more of the valence edge, in one made the lowest empty state another band's, and moved the d states' centre up by up to 0.4 eV and the anion's p down by up to 0.6 in the five where those were compared, while another choice of orbitals often changes a share by 10 to 60% of itself."}, "notes": ["Our DFT code projects the states on free atoms' orbitals, made orthogonal by Löwdin's method, and our own script averages over energy, so counts and shares are approximate.", "A shell's centre is the mean energy of the middle 80% of its filled states, over all its element's atoms, and its marks are the means around their 10% and 90% points. Its count includes its share of the bonds, so a formally empty shell has one too.", "Energies are from the valence-band top, and states are counted down to −17 eV. A shell may have gaps between its marks, so its centre is a mean and needn't be a level. Weight in a distant band can pull a mark far out, and the centre too.", "The U lowers the filled states of the shell that it acts on and raises the empty ones, so these figures depend on its size.", "The shares of the highest filled and the lowest empty state are means over any states that are degenerate with them. Those within 0.3 eV can differ, since a flatter band nearby can outweigh that state.", "The rest of the states lies in shells that aren't named, such as most elements' outer s, or in no orbital, as between the atoms. Most metals' empty p shells aren't projected on, so their neighbours' counts and shares take in part of that weight.", "These states are calculated without spin–orbit coupling, which would split In 5p and Tl 6p.", "The remaining notes are on the crystal's structure and ground state.", "The crystal's structure is within 0.1 Å of space group R-3.", "In our tests on five chlorides and bromides, the gap in r²SCAN with a U was up to 1.5 eV too narrow.", "r²SCAN+U+rVV10 can choose the wrong magnetic order, or give one to a crystal that really has none.", "With a U, an order of the d orbitals can distort a crystal far more than it really does."], "caution": "The crystal's structure or ground state is in some doubt; see the notes after the results.", "structure": {"cell": {"a": 6.877, "b": 6.949, "c": 6.952, "alpha": 68.17, "beta": 68.23, "gamma": 68.52}, "sites": [["Tl", "2i", 0.2476, 0.2514, 0.2484], ["In", "1a", 0, 0, 0], ["V", "1h", 0.5, 0.5, 0.5], ["Cl", "2i", 0.1869, 0.6806, 0.3665], ["Cl", "2i", 0.3129, 0.6313, 0.8131], ["Cl", "2i", 0.3707, 0.1857, 0.6819]], "relaxed_in": "r²SCAN+U+rVV10 (U = 1 eV on V)", "starting_structure": "a calculated one from the Alexandria database"}, "values": {"filled_shells": {"Tl 6s": {"electrons_per_atom": 1.9, "centre_eV": -3.84, "lower_mark_eV": -5.3, "upper_mark_eV": -1.4}, "Tl 6p": {"electrons_per_atom": 0.7, "centre_eV": null, "lower_mark_eV": null, "upper_mark_eV": -1.6}, "In 5s": {"electrons_per_atom": 1.8, "centre_eV": -2.0, "lower_mark_eV": -5.2, "upper_mark_eV": -0.1}, "In 5p": {"electrons_per_atom": 0.8, "centre_eV": null, "lower_mark_eV": null, "upper_mark_eV": -2.1}, "V 3d": {"electrons_per_atom": 3.4, "centre_eV": -2.17, "lower_mark_eV": -5.3, "upper_mark_eV": -0.4}, "Cl 3p": {"electrons_per_atom": 5.4, "centre_eV": -2.82, "lower_mark_eV": -4.6, "upper_mark_eV": -1.5}}, "shares_within_0.3_eV_of_the_valence_band_top_percent": {"In 5s": 41, "Cl 3p": 39, "V 3d": 14, "Tl 6s": 1, "Tl 6p": 1, "the rest": 3}, "shares_within_0.3_eV_of_the_conduction_band_bottom_percent": {"V 3d": 84, "Cl 3p": 11, "Tl 6p": 2, "In 5p": 1, "In 5s": 1, "the rest": 1}, "shares_of_the_highest_filled_state_percent": {"Cl 3p": 38, "In 5s": 29, "V 3d": 29, "Tl 6p": 2, "the rest": 2}, "shares_of_the_lowest_empty_state_percent": {"V 3d": 88, "Cl 3p": 7, "Tl 6p": 4, "the rest": 1}}, "ground_state": {"method": "r²SCAN+U+rVV10", "program": "our DFT code", "energy_above_hull_meV_per_atom": 99, "magnetic_order": "antiferromagnetic"}, "notes_on_the_results": {"notes": ["Part of Tl 6p lies far down, among the s bands, which pull its lower mark down to −15.2 eV, and can pull its centre too, which comes out at −5.23 eV, so neither is given as a value.", "Part of In 5p lies far down, among the s bands, which pull its lower mark down to −15.1 eV, and can pull its centre too, which comes out at −5.97 eV, so neither is given as a value.", "The remaining notes are on the crystal's structure and ground state.", "The crystal's relaxation began in space group R-3 with 10 atoms in the primitive cell, and didn't keep that symmetry.", "The electrons with a U may settle in several states, and this is the lowest that a search found in this cell."]}, "run_times": {"this_property": ["Our DFT code, r²SCAN+U+rVV10 single point with density of states (20 atoms, 48 k-points, 405-point k-mesh for the density of states, spin-polarised): 3.3 min on 16 vCPUs (Intel Xeon)."]}}